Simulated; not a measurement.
{"formula": "Ra2MnCl6", "space_group": "P2_1/c", "property": "lattice thermal conductivity", "of": {"temperature_K": 300}, "method": {"name": "the phonons' Boltzmann equation with three-phonon, four-phonon and isotope scattering but none by spins, and wave-like tunnelling between branches, on forces from r²SCAN+U+rVV10", "program": "The DFT code, phono3py 4.13 and FourPhonon 1.3, with our own scripts for the force constants"}, "notes": ["The crystal is taken as perfectly ordered, and any mixing of its elements on one kind of site, as in a solid solution, would usually lower the conductivity, and greatly if their masses differ widely.", "The conductivity is a mean over directions, for the perfect lattice as it is at 0 K, whether or not that survives to this temperature.", "The force constants were fitted to the forces in 78 randomly displaced supercells, with Born charges found by perturbation theory with PBEsol+U, on the crystal as relaxed in that, with a U of 3.9 eV on Mn.", "The forces are those of the antiferromagnetic state that was calculated, at 0 K. Heat that the spins carry is left out, and so is their scattering of phonons. That scattering would lower the lattice's part, above all where the spins are disordered. In our test at 300 K, MnF₂, MnO and MnTe, and NiO and Fe₂O₃ with a U, came out at 0.7 to 1.4 times their measured conductivities, but Cr₂O₃ at 3.4 times.", "The strongest bonds set the cubic forces' share, which says little of a loosely held atom.", "The carriers' medians are weighted by the heat that each mode carries, and that of the free path needn't be the product of the other two. These medians follow whichever modes still carry the heat, so more scattering can raise them.", "Branches are counted from the lowest at each wavevector.", "The phonons' mesh has 405 wavevectors, and a listed mode's share of the heat is that of all its equivalent wavevectors together. The modes nearest Γ also stand for the longer waves that the mesh misses, so their shares, and those of the lowest frequencies, depend on the mesh.", "Tunnelling between branches is in the conductivity, and is left out of the shares of the heat and of the medians.", "The heat capacity and the diffusivity too are the vibrations' alone.", "Ra is taken as one isotope, and the defects that radioactive decay leaves in a real crystal, which lower its conductivity, are left out.", "Wavevectors q are in the reciprocal axes of the conventional cell.", "The vibrations are calculated without spin–orbit coupling, which can shift them with such heavy atoms.", "The remaining notes are on the crystal's structure and ground state.", "Nearly all the compounds of Ra from which the hull is built are copies of like elements' compounds, so a missing competing phase is likelier than usual.", "In our tests on five chlorides and bromides, the gap in r²SCAN with a U was up to 1.5 eV too narrow.", "r²SCAN+U+rVV10 can choose the wrong magnetic order, or give one to a crystal that really has none."], "caution": "Some of these results are doubtful; see the notes after them.", "structure": {"cell": {"a": 6.652, "b": 8.03, "c": 11.674, "beta": 122.73}, "sites": [["Ra", "4e", 0.2846, 0.097, 0.7405], ["Mn", "2a", 0, 0, 0], ["Cl", "4e", 0.175, 0.0166, 0.2513], ["Cl", "4e", 0.2091, 0.7141, 0.0433], ["Cl", "4e", 0.3567, 0.1655, 0.0387]], "relaxed_in": "r²SCAN+U+rVV10 (U = 1.7 eV on Mn)", "starting_structure": "a guess, made by putting other elements into another crystal's structure, with its cell estimated from like compounds, by learned potentials and a fit to DFT's volumes"}, "values": {"conductivity_W_per_m_K": 0.81, "conductivity_by_axis_W_per_m_K": {"a": 0.74, "b": 0.71, "c": 0.87}, "principal_conductivities_W_per_m_K": [0.71, 0.72, 1.0], "isotopically_pure_conductivity_W_per_m_K": 0.81, "conductivity_in_100_nm_grains_W_per_m_K": 0.63, "conductivity_by_axis_within_one_100_nm_grain_W_per_m_K": {"a": 0.58, "b": 0.53, "c": 0.67}, "frequency_below_which_heat_is_carried_in_100_nm_grains_cm-1": {"50%": 25, "90%": 66}, "percent_of_heat_by_the_lowest_three_branches_in_100_nm_grains": 72, "lattice_thermal_diffusivity_mm2_per_s": 0.59, "isochoric_heat_capacity_MJ_per_m3_K": 1.37, "heat_carriers": {"median_free_path_nm": 26, "median_speed_km_per_s": 1.6, "median_lifetime_ps": 15, "percent_of_heat_capacity_that_carries_half_the_heat": 0.53}, "frequency_below_which_heat_is_carried_cm-1": {"50%": 22, "90%": 57}, "percent_of_heat_by_frequency_cm-1": {"0 to 10": 7, "10 to 20": 34, "20 to 30": 30, "30 to 40": 11, "40 to 50": 6, "50 to 60": 4, "60 to 70": 2, "70 to 80": 1, "80 to 90": 1, "90 to 100": 1, "over 100": 5}, "percent_of_heat_by_branch": {"1": 29, "2": 28, "3": 23, "4": 3, "5": 3, "6": 1, "7 to 54": 13}, "modes_that_carry_the_most_heat": [{"branch": 3, "at": "q = (0, 0, 1/5)", "equivalent_wavevectors": 2, "frequency_cm-1": 22, "speed_km_per_s": 3.2, "lifetime_ps": 26, "percent_of_heat": 3.1}, {"branch": 1, "at": "q = (0, 1/9, 0)", "equivalent_wavevectors": 2, "frequency_cm-1": 8, "speed_km_per_s": 1.6, "lifetime_ps": 140, "percent_of_heat": 2.9}, {"branch": 3, "at": "q = (0, 1/9, 1/5)", "equivalent_wavevectors": 4, "frequency_cm-1": 26, "speed_km_per_s": 2.9, "lifetime_ps": 16, "percent_of_heat": 2.6}, {"branch": 2, "at": "q = (0, 1/9, 0)", "equivalent_wavevectors": 2, "frequency_cm-1": 9, "speed_km_per_s": 1.8, "lifetime_ps": 98, "percent_of_heat": 2.6}, {"branch": 2, "at": "q = (1/9, 0, −1/5)", "equivalent_wavevectors": 2, "frequency_cm-1": 10, "speed_km_per_s": 1.5, "lifetime_ps": 90, "percent_of_heat": 2.5}, {"branch": 3, "at": "q = (0, 1/9, 0)", "equivalent_wavevectors": 2, "frequency_cm-1": 11, "speed_km_per_s": 2.3, "lifetime_ps": 57, "percent_of_heat": 2.4}, {"branch": 3, "at": "q = (1/9, 1/9, −1/5)", "equivalent_wavevectors": 4, "frequency_cm-1": 23, "speed_km_per_s": 2.7, "lifetime_ps": 17, "percent_of_heat": 2.3}, {"branch": 1, "at": "q = (0, 1/9, 1/5)", "equivalent_wavevectors": 4, "frequency_cm-1": 10, "speed_km_per_s": 1.6, "lifetime_ps": 43, "percent_of_heat": 2.2}], "heat_capacity_weighted_anharmonic_linewidth_percent_of_frequency": 4.7, "cubic_forces_at_classical_thermal_displacements_percent_of_harmonic": 24, "four_phonon_percent_of_heat_carrying_phonons_scattering": 10, "tunnelling_percent_of_conductivity": 18}, "ground_state": {"method": "r²SCAN+U+rVV10", "program": "dft", "energy_above_hull_meV_per_atom": 2, "magnetic_order": "antiferromagnetic"}, "notes_on_the_results": {"notes": ["The direction of the lowest principal value lies along b.", "The conductivity would be 9% higher without four-phonon scattering, and unchanged in the relaxation-time approximation.", "Our own correction for the longest sound waves, which phono3py's mesh samples poorly, gives 13% of the conductivity.", "The grains' walls are taken to scatter every phonon. The conductivity in grains includes 0.14 W/(m K) of tunnelling, which was calculated again with the walls' scattering added to the modes' widths. The values by axis within one grain include tunnelling.", "Tunnelling isn't calculated again for the mean values without four-phonon scattering and with one isotope of each element, but is held at 0.14 W/(m K).", "By the fitted force constants, the lowest optical mode at Γ is 44 cm⁻¹, moving the atoms mostly along b, with 88% of its kinetic energy on Ra and 12% on Cl; and the lowest mode of the waves that double the cell, at q = (0, 0, 1/2), is 28 cm⁻¹, with 70% of its kinetic energy on Ra and 24% on Cl. Under 40 cm⁻¹ the fit can be off by tens of cm⁻¹, and can hide a weak instability. A mode can be low because its atoms are heavy, so these shares needn't show which atom is held most loosely.", "At 300 K its phonons are strongly damped. Heat then also shifts their frequencies, which is left out, and can change the value by a third or more.", "A separate calculation of its harmonic spectrum, by frozen waves, found no imaginary mode at its own wavevectors."], "on_the_method": {"known_error": "In our test of r²SCAN near 300 K on 7 crystals with such strongly damped phonons, it was typically a factor of 1.4 from the measured value, and mostly too low. None of those was a metal or a magnet, or held hydrogen."}}, "run_times": {"this_property": ["Drawing of randomly displaced supercells: 2 s on 4 vCPUs (AMD EPYC).", "r²SCAN+U+rVV10 single point, 82 runs (spin-polarised): from 65 s (54 atoms, 2 k-points) to 17 min (90 atoms, 6 k-points) on 16 vCPUs (AMD EPYC), summing to 4.4 h.", "PBEsol+U single point (18 atoms, 24 k-points, spin-polarised): 34 s on 4 vCPUs (AMD EPYC).", "PBEsol+U single point (18 atoms, 72 k-points, spin-polarised): 25 s on 16 vCPUs (AMD EPYC).", "PBEsol+U relaxation (18 atoms, 24 k-points, spin-polarised, 7 steps): 46 s on 16 vCPUs (AMD EPYC).", "PBEsol+U single point with band energies, 2 runs (18 atoms, 72 k-points, spin-polarised): 38 s (bands at 60 k-points) and 43 s (bands at 86 k-points) on 16 vCPUs (AMD EPYC).", "PBEsol+U DFPT permittivity and Born charges with their ground state (18 atoms, 24 k-points, 128-point k-mesh for the field's response in a reduced basis, spin-polarised): 3.5 min on 32 vCPUs (AMD EPYC).", "phono3py and FourPhonon, phonon Boltzmann transport with three-phonon scattering and randomly sampled four-phonon processes, after a fit of force constants to given forces (18 atoms, 405 three-phonon q-points): 4.7 min on 16 vCPUs (AMD EPYC).", "Together these used 74 vCPU-hours."]}}